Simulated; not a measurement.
{"property": "adsorption energy", "adsorbate": "SiMe3(NMe2)", "adsorbate_name": "(dimethylamino)trimethylsilane", "adsorbate_formula": "C5H15NSi", "surface": "TiN(111), with a full layer of O in the places of the next N", "series": ["Adsorption of trimethylsilyl compounds, Me3SiX, on TiN(111), with a full layer of O in the places of the next N, changing the group X", "Adsorption of SiMe3(NMe2) on TiN(111), changing how the surface is ended"], "definition": "The energy of the slab with one adsorbate, less those of the relaxed clean slab and the free adsorbate, so that a negative one means binding. It has no zero-point, thermal or spin–orbit term.", "method": "Plane-wave PAW DFT, with a dipole correction and Gaussian smearing of 0.2 eV, extrapolated to none. r²SCAN+rVV10 relaxed the slabs at a cutoff of 570 eV with a shifted 2×2 mesh, and their energies are single points with a shifted 3×3 mesh. rev-vdW-DF2 and vdW-DF2 each relaxed the lowest structure and its references again, with no search of its own (so a looser form may be lower in it) and with the slab scaled to its own lattice, at 510 eV (570 for vdW-DF2). The free adsorbate is in a box, at Γ with 0.01 eV of smearing, relaxed from a conformer that the learned potential OrbMol chose. The DFT code's cutoffs are the middle of a smooth edge, and its single points have its search for lower electronic states. The slab's runs have no spin.", "slab": "The slab was cut from the bulk crystal, with 7 atomic layers, of which 4 are Ti. The lowest 3 are held at the bulk's places. A held layer of O covers its back. Its cell has 48 Ti, 36 N and 24 O, and one adsorbate on one side, which is 1.08 per nm².", "search": "The learned potential PET-MAD with D3 and another learned potential proposed poses from 240 starts and 48 further moves. DFT took a few steps in 10 trials, and went on to relax 2. The search was for the whole molecule, and didn't look for its reactions, whose products may lie much lower. Starts were put in contact, so a barrier may lie between the gas and a structure here.", "known_errors": "This sort of face wasn't checked against measurements. On others r²SCAN+rVV10 mostly bound small adsorbates too strongly, with mean errors of 23% for atoms, radicals and CO on bare metals, 31% for other molecules there and 41% on bare conducting compounds. Against the RPA on its own structures, on Cu, Ru, Mo and TiN, r²SCAN+rVV10 bound molecules more strongly by 0.42 eV on average (44%, in 38 cases), and atoms and radicals by 0.45 eV (12%, in 17). rev-vdW-DF2 did so by 21% and 13%. In 70 random cases, two searches that were at least as thorough as this one differed by over 0.05 eV in five (by up to 1.2 eV, or about 50%), and in a sixth only one of them found a minimum with the molecule whole. So a lower structure is missed in a few per cent or more. In 25 cases, 1.3 to 2 times the area moved the energy by 0.02 eV on average (1%), and 0.19 at most. On ten metallic faces two more held layers moved CO's and O's energies by 0.06 eV on average (2%), and by 0.13 at most.", "notes": ["The full, ordered layer is an idealised ending."], "adsorption_energy_eV": {"r²SCAN+rVV10": -1.3, "rev-vdW-DF2": -1.15, "vdW-DF2": -1.68}, "agreement": "The 3 functionals agree on the sign. They span 0.53 eV, or 41% of r²SCAN+rVV10's value.", "in_r²SCAN+rVV10": {"geometry": {"about": "A bond here is a distance within 0.4 Å of the sum of two covalent radii, or 0.3 Å with H.", "binding": "Its N is bonded to 1 Ti of the surface. Within the slab 3 Ti–N bonds opened.", "bonds_to_the_surface": {"adsorbate N (which had bonds to 2 C and 1 Si) to surface Ti (which had 3 N and 3 O among its neighbours)": {"ang": [2.11], "bond_index_ICOBI": [0.51]}}, "height_of_its_lowest_N_over_the_outermost_O_ang": 2.56, "its_most_changed_bonds_free_and_adsorbed_ang": {"Si–N": [[1.735, 1.842]], "C–N": [[1.449, 1.492], [1.449, 1.492]], "Si–C": [[1.869, 1.852], [1.869, 1.854], [1.877, 1.871]]}, "angles_free_and_adsorbed_deg": {"at its bonded N": [[111.6, 120.0, 120.1], [109.4, 111.3, 111.3]]}, "largest_move_in_the_slab_but_for_H_ang": {"Ti": 1.43}, "shortest_distance_to_its_periodic_images_ang": 5.32}, "parts_of_the_energy_eV": {"straining_the_slab": 1.43, "straining_the_adsorbate": 0.27, "between_its_periodic_images_without_the_slab": -0.01, "joining_the_two_in_those_shapes": -2.99}, "rVV10's_term_within_the_whole_eV": -0.46, "bader_charges_e": {"net_on_the_adsorbate's_atoms": 0.2, "at_its_closest_bonds_before_and_after": {"adsorbate N (which had bonds to 2 C and 1 Si)": [-1.51, -1.46], "surface Ti (which had 3 N and 3 O among its neighbours)": [2.09, 2.17]}}, "dipole_of_the_free_adsorbate_debye": 0.21, "work_function_clean_and_covered_eV": [5.64, 3.03], "d_band_centre_of_the_clean_site_from_the_fermi_level_eV": {"Ti": 0.69}, "structure": {"about": "In Å, from the slab's nearest atom, with z along the outward normal.", "cell_ang": [[10.347, 0.0, 0.0], [-5.174, 8.961, 0.0], [0.0, 0.0, 30.0]], "adsorbate": ["Si 0.79 1.22 3.02", "C 2.62 1.09 2.72", "H 2.88 1.10 1.66", "H 3.10 1.96 3.18", "H 3.06 0.19 3.17", "C 0.10 2.84 2.45", "H 0.34 3.59 3.21", "H -0.99 2.84 2.33", "H 0.54 3.16 1.51", "C 0.41 0.94 4.83", "H -0.64 1.14 5.07", "H 1.01 1.65 5.41", "H 0.67 -0.06 5.18", "C 0.61 -1.46 2.39", "N -0.04 -0.15 2.11", "C -1.49 -0.23 2.45", "H 0.61 -1.66 3.47", "H 1.64 -1.46 2.02", "H 0.06 -2.26 1.88", "H -1.98 0.72 2.22", "H -1.61 -0.46 3.51", "H -1.96 -1.02 1.86"], "nearest_atoms_of_the_slab": ["Ti 0.00 0.00 0.00", "O 1.73 2.99 -0.49", "O -0.89 -1.54 -0.37", "O 1.77 0.00 -0.35", "O 4.31 1.49 -0.50", "O -0.87 4.48 -0.50", "O -0.89 1.53 -0.34", "O 1.72 -2.99 -0.48", "O -3.45 -0.01 -0.48", "Ti 0.02 2.96 -1.53", "Ti 2.56 1.50 -1.53", "O -0.87 -4.50 -0.49", "O -3.46 -3.01 -0.49", "Ti -2.58 -1.46 -1.53", "Ti 0.02 -2.97 -1.53", "Ti 2.55 -1.50 -1.52", "O 4.32 -1.50 -0.50", "O -3.46 2.99 -0.50", "Ti 2.59 4.48 -1.36", "Ti -2.58 1.46 -1.52", "N 0.88 1.52 -2.70", "N -1.77 0.00 -2.70", "N 0.88 -1.53 -2.70"]}}, "as_the_other_functionals_relaxed_it": {"rev-vdW-DF2": {"lattice_longer_by_percent": 0.1, "bond_from_its_N_to_Ti_ang": 2.13}, "vdW-DF2": {"lattice_longer_by_percent": 2.5, "bond_from_its_N_to_Ti_ang": 2.18}}, "orbital_levels_from_the_vacuum_eV": {"about": "An empty level within 1.2 eV of the vacuum is left out.", "r²SCAN+rVV10": {"free_adsorbate": {"highest_filled": -4.97}}}, "runs_below": "They are those on the slab with its adsorbate, and any that ran out of memory. The references' had like inputs, and are left out with their warnings. The first steps were stopped after six on purpose, which the DFT code can call a failure.", "run_times": ["relaxations with a learned potential, and not DFT (130 atoms): 53 s on one shared H100.", "search for poses with the learned potential PET-MAD-S 1.6.0 and D3 (130 atoms): 907 s on 16 vCPUs (Intel Xeon).", "r²SCAN+rVV10 first steps from several poses in the DFT code, 3 runs (130 atoms): 502 to 1,289 s each on 8 vCPUs (AMD EPYC).", "r²SCAN+rVV10 relaxation, 2 runs (130 atoms): 993 to 1,064 s each on 8 vCPUs (AMD EPYC).", "run in the DFT code that needed more memory, 2 runs: 558 to 768 s each on 8 vCPUs (AMD EPYC).", "r²SCAN+rVV10 single point (130 atoms): 544 s on 16 vCPUs (AMD EPYC).", "rev-vdW-DF2 relaxation (130 atoms): 681 s on 8 vCPUs (AMD EPYC).", "rev-vdW-DF2 single point (130 atoms): 163 s on 8 vCPUs (AMD EPYC).", "vdW-DF2 relaxation (130 atoms): 598 s on 8 vCPUs (AMD EPYC).", "vdW-DF2 single point (130 atoms): 196 s on 8 vCPUs (AMD EPYC)."]}